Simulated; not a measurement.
{"formula": "CaSeO4", "space_group": "Cmce", "property": "elastic stiffness", "method": {"name": "r²SCAN, from the stresses under strains of about 1% with the atoms relaxed, at 0 K", "program": "dft", "known_error": "In our tests of r²SCAN on semiconductors and insulators without moments, the bulk modulus was typically 6% from the measured one (167 crystals), and the shear modulus 4%, mostly too high (57)."}, "notes": ["The constants are the independent ones, in Voigt's notation, with x along a and y in the plane of a and b.", "The first three moduli are a polycrystal's, as Hill's means of Reuss's and Voigt's bounds, and they give the sound speeds and the Debye temperature. The hydrostatic bulk modulus is a single crystal's, in the limit of zero pressure. The minimum conductivity is Cahill's estimate of what vibrations alone would carry in the same solid fully disordered, at high temperature, and isn't the crystal's.", "An elastically stable crystal can still have unstable vibrations.", "The remaining notes are on the crystal's structure and ground state.", "The gap in r²SCAN is typically 20 to 30% too narrow, by our tests."], "caution": "Some of these results are doubtful; see the notes after them.", "values": {"bulk_modulus_GPa": 68.0, "shear_modulus_GPa": 30.7, "young_modulus_GPa": 80.0, "poisson_ratio": 0.3, "elastically_stable": true, "elastic_constants_GPa": {"C11": 146, "C12": 17.4, "C13": 43.1, "C22": 131, "C23": 36.0, "C33": 146, "C44": 32.3, "C55": 39.9, "C66": 8.4}, "density_g_per_cm3": 3.67, "hydrostatic_bulk_modulus_GPa": 67.6, "bulk_modulus_bounds_GPa": [67.6, 68.5], "shear_modulus_bounds_GPa": [23.4, 37.9], "universal_anisotropy_index": 3.1, "bulk_over_shear_modulus": 2.22, "young_moduli_along_x_y_z_GPa": [133, 122, 126], "linear_compressibilities_along_x_y_z_per_TPa": [4.97, 5.89, 3.94], "longitudinal_sound_speed_km_per_s": 5.45, "transverse_sound_speed_km_per_s": 2.89, "mean_sound_speed_km_per_s": 3.23, "debye_temperature_K": 401, "minimum_lattice_thermal_conductivity_W_per_m_K": 1.1}, "measured": ["Measured on CaSeO4 (tetragonal, I41/a): density 3.93 g/cm³."], "structure": {"cell": {"a": 7.204, "b": 14.414, "c": 6.376}, "sites": [["Ca", "8f", 0, 0.1247, 0.1204], ["Se", "8f", 0, 0.1233, 0.6165], ["O", "8f", 0, 0.0389, 0.7899], ["O", "8f", 0, 0.2184, 0.759], ["O", "16g", 0.1786, 0.1192, 0.4563]], "relaxed_in": "r²SCAN", "starting_structure": "a calculated one from the Materials Project"}, "ground_state": {"method": "r²SCAN", "program": "dft", "energy_above_hull_meV_per_atom": 0, "magnetic_order": "none"}, "notes_on_the_results": {"notes": ["The crystal is so anisotropic that its polycrystal's shear modulus, and what follows from that, is only a rough guide."]}, "run_times": {"this_property": ["r²SCAN relaxation in a fixed cell for the elastic constants, 7 runs (24 atoms, 75 k-points): from 13 s (3 steps) to 24 s (5 steps) on 16 vCPUs (AMD EPYC), summing to 2.4 min."]}}